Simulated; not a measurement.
{"formula": "Zn2SeS", "space_group": "R3m", "property": "point defect", "of": {"defect": "S on Se's site"}, "method": {"name": "DD-RSH-CAM supercell at one k-point, with the atoms held where r²SCAN left them after a search in PBEsol, and corrected for its size", "program": "VASP 6.6.1, with our DFT code for the band gap and the permittivities, and pydefect 0.10.1 for the correction", "known_error": "This sort of defect wasn't checked systematically, but donors' levels deeper than 0.1 eV were 0.4 eV from measured ones on average, and anion vacancies' 0.2 eV."}, "notes": ["Charges from +2 to −2 were calculated, in a supercell of 48 atoms whose images lie 10.3 Å apart. There, at one mean-value k-point, away from Γ, VASP relaxed 15 defect structures with PBEsol, and then, with r²SCAN, the best at each charge that the defect held. A relaxation stops, often at its first step in the second functional, once it is predicted to gain under 4 meV more in the first or 8 meV in the second, and that gain is counted. One that runs out of steps may have up to 50 meV left. The size correction (after Kumagai and Oba) uses a static permittivity of 9.0 to 9.1 by axis.", "An electron that might trap itself beside it wasn't sought. Only the nearest neighbours are listed, so longer bonds may be left out.", "The remaining notes are on the crystal's structure and ground state.", "The gap in r²SCAN is typically 20 to 30% too narrow, by our tests."], "caution": "Some of these results are doubtful; see the notes after them.", "values": {"host_band_gap_eV": 3.23, "stable_charges": [0], "transition_levels": []}, "structure": {"cell": {"a": 3.908, "c": 19.163}, "sites": [["Zn", "3a", 0, 0, 0], ["Zn", "3a", 0, 0, 0.4926], ["Se", "3a", 0, 0, 0.6207], ["S", "3a", 0, 0, 0.1216]], "relaxed_in": "r²SCAN", "starting_structure": "a calculated one from the Materials Project"}, "ground_state": {"method": "r²SCAN", "program": "our DFT code", "energy_above_hull_meV_per_atom": 13, "magnetic_order": "none"}, "notes_on_the_results": {"notes": ["VASP then ran DD-RSH-CAM on one of the defect's structures and on the perfect cell, with the atoms held. Those are the states that were stable in r²SCAN or might become so, and the hybrid hasn't tested any other charge. The valence-band top is the perfect cell's highest level, moved by r²SCAN's step from its k-point to the true top, and the gap of 3.2 eV is DD-RSH-CAM's by our DFT code. DD-RSH-CAM's share of exact exchange falls from 100% at short range to 17% at long range, which is the inverse of the crystal's electronic permittivity, and is half way between at 0.4 Å.", "The defect is neutral at every Fermi level, with no level found in the gap. No positive state was found to be stable in the gap. No negative state was found to be stable in the gap.", "Counting from the valence-band top, the study from r²SCAN's energies, in HSE06's gap of 2.6 eV, has no level in the gap.", "At a charge of 0, it has 4 Zn at 2.33 to 2.37 Å, where Se had 4 Zn at 2.42 to 2.45 Å.", "Another form of this crystal is 3 meV per atom lower, so this one may be unstable to a distortion that this supercell can't hold."]}, "run_times": {"this_property": ["Our DFT code, r²SCAN DFPT permittivity and Born charges with their ground state (4 atoms, 196 k-points, further k-points of its own for the field's response): 28 s on 4 vCPUs (AMD EPYC).", "Our DFT code, RPA@r²SCAN dielectric matrix at one q-point with its ground state (4 atoms, 4 k-points, 758 empty bands, 150 eV screening cutoff): 7 s on 4 vCPUs (AMD EPYC).", "Our DFT code, DD-RSH-CAM single point (4 atoms, 108 k-points): 15 s on 16 vCPUs (AMD EPYC).", "Our DFT code, r²SCAN single point (4 atoms, 108 k-points): 5 s on 4 vCPUs (AMD EPYC).", "Our DFT code, HSE06 single point (4 atoms, 108 k-points): 12 s on 16 vCPUs (AMD EPYC).", "Our DFT code, r²SCAN single point with band energies (4 atoms, 256 k-points, bands at 4 k-points): 6 s on 4 vCPUs (AMD EPYC).", "Our DFT code, r²SCAN DFPT Γ-point phonons, permittivity and Born charges with their ground state (4 atoms, 196 k-points, further k-points of its own for the field's response): 41 s on 4 vCPUs (AMD EPYC).", "pydefect, finite-size charge corrections, 14 runs: 2 to 4 s each on 4 vCPUs (AMD EPYC), summing to 34 s.", "Its runs, timed or not, include those on the perfect crystal, and the semilocal search for the defect's structures."]}}